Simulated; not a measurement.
{"formula": "Cu2Au5Al2", "space_group": "P1", "property": "relaxed structure and formation energy", "method": {"name": "r²SCAN", "program": "our DFT code", "known_error": "On alloys and other crystals with few anions or none in our tests, it missed measured formation enthalpies by 0.05 eV per atom and volumes by 1.5% on average. Its competing phases and elements may have used any of our builds. Put on one zero, their energies agreed within 0.13 meV per atom in nine of ten, but about one magnetic run in fifty ended in another state."}, "notes": ["A learned potential took the relaxation's first steps, and DFT finished it. No distortion of lower symmetry was looked for, except any that an order of spins or orbitals brings, so the crystal may be unstable against one.", "The values with spin–orbit coupling rest on a further run, with no atom moved. All the others leave it out. In our tests on six compounds, our DFT code and VASP differed by 0.01 eV per atom on average in the coupling's effect on the formation energy.", "The hull is built from a list of measured and predicted phases of these elements, in the same method. Most of those were relaxed by a learned potential and then loosely by DFT, which in a few left the potential's cell as it was.", "In our tests the cohesive energies of 22 transition metals missed by 0.4 eV per atom on average, and a compound carries its elements' errors in proportion.", "The states at the Fermi level are averaged over about 0.1 eV.", "A label such as Cu1 counts that element's sites, in the structure's order.", "The formation energy is relative to fcc Cu, fcc Au and fcc Al.", "Our list of phases has no other structure of this formula, so none was compared."], "structure": {"cell": {"a": 5.734, "b": 7.297, "c": 7.507, "alpha": 113.66, "beta": 90.85, "gamma": 101.24}, "sites": [["Cu", "1a", 0, 0, 0], ["Cu", "1a", 0.095, 0.3501, 0.3266], ["Cu", "1a", 0.2291, 0.9324, 0.66], ["Cu", "1a", 0.5679, 0.2545, 0.6725], ["Au", "1a", 0.2388, 0.0268, 0.3438], ["Au", "1a", 0.3053, 0.3153, 0.966], ["Au", "1a", 0.3821, 0.5672, 0.6677], ["Au", "1a", 0.3956, 0.6769, 0.3275], ["Au", "1a", 0.4605, 0.9702, 0.9862], ["Au", "1a", 0.7159, 0.6774, 0.015], ["Au", "1a", 0.7438, 0.9393, 0.6688], ["Au", "1a", 0.749, 0.0613, 0.3407], ["Au", "1a", 0.8193, 0.3269, 0.0287], ["Au", "1a", 0.8865, 0.5744, 0.6377], ["Al", "1a", 0.0494, 0.2515, 0.6544], ["Al", "1a", 0.1661, 0.6576, -0.003], ["Al", "1a", 0.5496, 0.3477, 0.3196], ["Al", "1a", 0.9187, 0.6975, 0.3478]], "relaxed_in": "r²SCAN", "before_relaxation": {"source": "a calculated one from the Alexandria database", "space_group": "P1", "cell": {"a": 5.73, "b": 7.489, "c": 7.66, "alpha": 115.4, "beta": 91.18, "gamma": 99.99}, "sites": [["Cu", "1a", 0, 0, 0], ["Cu", "1a", 0.1005, 0.3532, 0.3272], ["Cu", "1a", 0.2382, 0.9454, 0.6634], ["Cu", "1a", 0.5783, 0.2718, 0.6806], ["Au", "1a", 0.2483, 0.033, 0.347], ["Au", "1a", 0.3046, 0.3203, 0.9695], ["Au", "1a", 0.3878, 0.5761, 0.6674], ["Au", "1a", 0.3994, 0.6816, 0.3318], ["Au", "1a", 0.4686, 0.9768, 0.9889], ["Au", "1a", 0.7224, 0.6801, 0.0187], ["Au", "1a", 0.7505, 0.9525, 0.6696], ["Au", "1a", 0.7582, 0.0683, 0.3443], ["Au", "1a", 0.8185, 0.3319, 0.0344], ["Au", "1a", 0.8936, 0.5895, 0.6433], ["Al", "1a", 0.0569, 0.266, 0.6583], ["Al", "1a", 0.1816, 0.669, 0.0019], ["Al", "1a", 0.5575, 0.3523, 0.3234], ["Al", "1a", 0.9265, 0.7035, 0.3522]]}}, "values": {"formation_energy_eV_per_atom": -0.201, "energy_above_hull_meV_per_atom": 39, "cohesive_energy_eV_per_atom": 3.77, "band_gap_eV": 0.0, "states_at_fermi_level_per_eV_per_atom": 0.27, "unenhanced_sommerfeld_coefficient_mJ_per_K2_per_mol_of_atoms": 0.63, "density_g_per_cm3": 13.79, "volume_Å3_per_atom": 15.59, "magnetic_order": "none", "formation_energy_with_spin_orbit_eV_per_atom": -0.217, "band_gap_with_spin_orbit_eV": 0.0, "states_at_fermi_level_with_spin_orbit_per_eV_per_atom": 0.27, "dimensions_of_bonding": 3, "is_polar": true, "nearest_neighbours_Å": {"Au–Al": 2.57, "Cu–Al": 2.61, "Cu–Au": 2.63}, "neighbours": {"Cu1": "9 Au at 2.63 to 3.14 Å, 2 Cu at 2.69 and 2.80 Å and 1 Al at 2.83 Å [cuboctahedron]", "Cu2": "4 Al at 2.61 to 3.12 Å, 7 Au at 2.64 to 2.92 Å and 1 Cu at 2.69 Å [anticuboctahedron]", "Cu3": "8 Au at 2.66 to 2.98 Å, 2 Al at 2.66 and 2.74 Å and 2 Cu at 2.71 and 2.80 Å [anticuboctahedron]", "Cu4": "8 Au at 2.63 to 3.07 Å, 1 Cu at 2.71 Å and 3 Al (1 at 2.77, 1 at 2.97 and 1 at 2.99 Å) [anticuboctahedron]", "Au1": "4 Al at 2.65 to 2.85 Å, 4 Cu at 2.69 to 2.82 Å and 4 Au at 2.83 to 2.90 Å [anticuboctahedron]", "Au2": "3 Al (1 at 2.57, 1 at 2.69 and 1 at 2.88 Å), 4 Cu at 2.63 to 2.92 Å and 5 Au at 2.85 to 3.07 Å", "Au3": "3 Al (1 at 2.66, 1 at 2.68 and 1 at 2.76 Å), 3 Cu (1 at 2.71, 1 at 2.72 and 1 at 2.98 Å) and 6 Au at 2.86 to 3.08 Å", "Au4": "2 Cu at 2.65 and 2.77 Å, 4 Al at 2.70 to 2.97 Å and 6 Au at 2.83 to 3.09 Å [anticuboctahedron]", "Au5": "2 Al at 2.59 and 2.83 Å, 3 Cu (1 at 2.66, 1 at 2.69 and 1 at 3.06 Å) and 7 Au at 2.86 to 2.90 Å [cuboctahedron]", "Au6": "3 Al (1 at 2.62, 1 at 2.68 and 1 at 3.13 Å), 2 Cu at 2.63 and 3.07 Å and 7 Au at 2.78 to 3.07 Å [cuboctahedron]", "Au7": "2 Al at 2.63 and 2.70 Å, 4 Cu at 2.68 to 2.94 Å and 6 Au at 2.86 to 3.08 Å [anticuboctahedron]", "Au8": "3 Al (1 at 2.60, 1 at 2.63 and 1 at 3.02 Å), 3 Cu (1 at 2.64, 1 at 2.66 and 1 at 2.87 Å) and 6 Au at 2.85 to 3.09 Å", "Au9": "3 Cu (1 at 2.65, 1 at 2.71 and 1 at 2.82 Å), 4 Al at 2.67 to 3.02 Å and 5 Au at 2.78 to 2.97 Å [cuboctahedron]", "Au10": "4 Al at 2.66 to 2.90 Å, 4 Cu at 2.71 to 3.14 Å and 4 Au (3 at 2.86 and 1 at 2.90 Å)", "Al1": "7 Au at 2.57 to 3.02 Å, 4 Cu at 2.74 to 2.97 Å and 1 Al at 2.98 Å [anticuboctahedron]", "Al2": "9 Au at 2.59 to 3.13 Å, 1 Cu at 2.83 Å and 2 Al at 2.95 and 2.98 Å [cuboctahedron]", "Al3": "3 Cu (1 at 2.61, 1 at 2.99 and 1 at 3.12 Å), 8 Au at 2.63 to 2.88 Å and 1 Al at 2.91 Å [anticuboctahedron]", "Al4": "2 Cu at 2.66 and 2.86 Å, 8 Au at 2.66 to 3.02 Å and 2 Al at 2.91 and 2.95 Å [anticuboctahedron]"}, "lowest_mixture_of_other_formulas": [{"formula": "CuAu4Al2", "space_group": "R-3m", "share_of_atoms": 0.518, "formation_energy_eV_per_atom": -0.293, "structure_is_from": "Alexandria"}, {"formula": "Cu3Au4Al", "space_group": "I4/mmm", "share_of_atoms": 0.296, "formation_energy_eV_per_atom": -0.16, "structure_is_from": "Alexandria"}, {"formula": "CuAu3Al", "space_group": "Cmcm", "share_of_atoms": 0.185, "formation_energy_eV_per_atom": -0.223, "structure_is_from": "Alexandria"}], "energy_above_that_mixture_meV_per_atom": 39}, "notes_on_the_results": {"notes": ["No lower state came from starting with parallel spins.", "Its electrons could fill whole bands, but these overlap the next by at least 1.78 eV."]}, "run_times": {"relaxation_and_ground_state": ["The learned potential PET-MAD, first guess at the structure, which DFT may not use (18 atoms): 16 s on 4 vCPUs (AMD EPYC).", "Our DFT code, r²SCAN single point, 5 runs (18 atoms): from 12 s (36 k-points, spin-polarised) to 62 s (120 k-points, light settings) on 16 vCPUs, summing to 3.1 min.", "Our DFT code, r²SCAN relaxation, 2 runs (18 atoms, 6 steps): 75 s (140 k-points) and 3.9 min (324 k-points) on 16 vCPUs (Intel Xeon).", "Our DFT code, r²SCAN single point with band energies (18 atoms, 175 k-points, bands at 434 k-points): 2.7 min on 16 vCPUs (Intel Xeon).", "Our DFT code, r²SCAN single point with density of states (18 atoms, 72 k-points, 576-point k-mesh for the density of states): 76 s on 16 vCPUs (Intel Xeon).", "Our DFT code, r²SCAN+SOC single point with density of states (18 atoms, 72 k-points, 576-point k-mesh for the density of states): 3.9 min on 16 vCPUs (AMD EPYC).", "Together these used 4.3 vCPU-hours."]}}